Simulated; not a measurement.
{"formula": "Mg2CdSeS2", "space_group": "Cmc2_1", "property": "point defect", "of": {"defect": "Al on Mg's site"}, "method": {"name": "HSE06 supercell at one k-point, with the atoms held where r²SCAN+rVV10 left them after a search in PBEsol, and corrected for its size", "program": "VASP 6.6.1, with our DFT code for the band gap and the permittivities, and pydefect 0.10.1 for the correction", "known_error": "Twenty donors' levels were 0.13 eV from measured ones on average, but the eight deeper than 0.1 eV were 0.3 off and the worst 1.2."}, "notes": ["Charges from +1 to −1 were calculated, in a supercell of 48 atoms whose images lie 9.7 Å apart. There, at one mean-value k-point, away from Γ, VASP relaxed twelve defect structures with PBEsol, and then, with r²SCAN+rVV10, the best at each charge that the defect held. A relaxation stops, often at its first step in the second functional, once it is predicted to gain under 4 meV more in the first or 8 meV in the second, and that gain is counted. One that runs out of steps may have up to 50 meV left. The size correction (after Kumagai and Oba) uses a static permittivity of 7.0 to 7.7 by axis.", "Only the nearest neighbours are listed, so longer bonds may be left out.", "The remaining notes are on the crystal's structure and ground state.", "The gap in r²SCAN+rVV10 is typically 20 to 30% too narrow, by our tests."], "caution": "Some of these results are doubtful; see the notes after them.", "structure": {"cell": {"a": 12.379, "b": 7.112, "c": 6.644}, "sites": [["Mg", "8b", 0.1739, 0.1601, 0], ["Cd", "4a", 0, 0.3201, 0.4829], ["Se", "4a", 0, 0.3205, 0.8823], ["S", "8b", 0.1735, 0.1604, 0.3684]], "relaxed_in": "r²SCAN+rVV10", "starting_structure": "a calculated one from the Alexandria database"}, "values": {"host_band_gap_eV": 3.44, "stable_charges": [1, 0], "transition_levels": [{"charges": "+1/0", "above_valence_band_eV": 3.38, "below_conduction_band_eV": 0.06, "kind": "shallow donor"}]}, "ground_state": {"method": "r²SCAN+rVV10", "program": "our DFT code", "energy_above_hull_meV_per_atom": 59, "magnetic_order": "none"}, "notes_on_the_results": {"notes": ["VASP then ran HSE06 on three of the defect's structures and on the perfect cell, with the atoms held. Those are the states that were stable in r²SCAN or might become so, and the hybrid hasn't tested any other charge. The valence-band top is the perfect cell's highest level, moved by r²SCAN's step from its k-point to the true top, and the gap of 3.4 eV is HSE06's by our DFT code.", "As the Fermi level rises through the gap, the defect's charge goes from +1 to 0. (+1/0) is shallow: no deeper state of its electron was found, and a hydrogen-like model with a calculated band mass of 0.25 free-electron masses binds it by roughly 0.063 eV. No negative state was found to be stable in the gap (though the crossing (+1/−1) lies only 0.14 eV inside the conduction band).", "Counting from the valence-band top, the study from r²SCAN+rVV10's energies, in the same gap, has (+1/0) shallow, about 0.063 eV from the conduction-band bottom by a hydrogen-like model.", "At a charge of +1, it has 3 S at 2.28 Å and 1 Se at 2.41 Å, where Mg had 3 S at 2.44 Å and 1 Se at 2.56 Å.", "In HSE06 some of the charge is in a band at a charge of 0, so that state is left out.", "These further numbers aren't settled. A state at a charge of 0 isn't counted, since some of the charge is in a band. If it is counted, then by HSE06's own states, at +1, 0 and −1, (+1/0) lies 0.30 eV inside the conduction band. The energy of so spread an electron depends on the cell. At its one k-point, the perfect crystal's lowest empty level lies 0.77 eV above the conduction-band bottom, and the electron gains up to 0.11 eV by exchange with itself.", "A shallow level's depth isn't the hybrid's own, since the model takes its mass and permittivity from the study in r²SCAN. HSE06 often makes so wide a gap too narrow, by a few tenths of an eV or, in the widest, by over 2 eV, so levels may lie further from one edge or both than is given, and one just inside the true gap may be missed."]}, "run_times": {"this_property": ["Our DFT code, r²SCAN single point, 2 runs (12 atoms): 8 s (36 k-points) and 43 s (128 k-points) on 4 vCPUs.", "Our DFT code, r²SCAN single point with band energies, 3 runs (12 atoms): from 18 s (36 k-points, bands at 4 k-points) to 36 s (36 k-points, bands at 63 k-points) on 4 vCPUs (Intel Xeon), summing to 77 s.", "Our DFT code, HSE06 single point with band energies (12 atoms, 36 k-points, bands at 1 k-point): 70 s on 16 vCPUs (Intel Xeon).", "Our DFT code, r²SCAN DFPT Γ-point phonons, permittivity and Born charges with their ground state (12 atoms, 72 k-points, further k-points of its own for the field's response): 35 s on 16 vCPUs (AMD EPYC).", "pydefect, finite-size charge corrections, 19 runs: 2 to 4 s each on 4 vCPUs, summing to 45 s.", "Its runs, timed or not, include those on the perfect crystal, and the semilocal search for the defect's structures."]}}